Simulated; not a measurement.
{"formula": "Li2Pd3B", "space_group": "P4_332", "property": "relaxed structure and ground state", "method": {"name": "HSEsol", "program": "dft", "in_general": "The crystal is relaxed with density functional theory in a plane-wave PAW code, using HSEsol, a hybrid of PBEsol with a quarter of exact exchange at short range, with spin. DFT starts from a learned potential's guess (PET-MAD or PET-OMat) where that lies near the starting structure, and from the starting structure too where the guess goes far. A few collinear magnetic orders are tried wherever a moment survives, and the relaxation keeps the starting symmetry unless such an order lowers it. All this is at 0 K, for perfectly ordered crystals, without zero-point energy, spin–orbit coupling, a Hubbard U or long-range dispersion forces. Here r²SCAN relaxes each crystal first and searches its magnetic orders. HSEsol then relaxes it again on a coarser k-mesh, and its energy is corrected to the usual mesh by the change that r²SCAN shows between the two. In HSE06, where we tested it, that leaves an error of about 2 meV per atom in an insulator, and up to 20 in a metal. Where both functionals give a crystal no moments and a gap of over 0.15 eV, and r²SCAN shows that the coarser mesh displaces its structure, that is corrected in the same way.", "caveats": ["HSEsol keeps HSE06's screening length, which HSE06's authors chose partly by its agreement with 13 solids' measured band gaps."]}, "notes": ["HSEsol began from r²SCAN's result, and ran on a coarser k-mesh. Its energy is corrected to the usual mesh by the change that r²SCAN shows between the two, which in a metal leaves it uncertain by 5 to 20 meV per atom."], "structure": {"cell": {"a": 6.715}, "sites": [["Li", "8c", 0.4445, 0.4445, 0.4445], ["Pd", "12d", 0.125, 0.696, 0.554], ["B", "4a", 0.125, 0.125, 0.125]], "relaxed_in": "HSEsol", "starting_structure": "a measured one from the Crystallography Open Database", "before_relaxation": {"space_group": "P4_332", "cell": {"a": 6.753}, "sites": [["Li", "8c", 0.4428, 0.4428, 0.4428], ["Pd", "12d", 0.125, 0.6958, 0.5542], ["B", "4a", 0.125, 0.125, 0.125]]}}, "values": {"volume_Å3_per_atom": 12.62, "density_g_per_cm3": 7.55, "formation_energy_eV_per_atom": -0.524, "band_gap_eV": 0.0, "magnetic_order": "none"}, "measured": ["Measured at an unlisted temperature: a = 6.753 Å (Eibenstein and Jung, Journal of Solid State Chemistry, 1997; COD 1511224). The relaxed volume is 1.7% smaller. In the measured cell, the relaxed fractional coordinates put every atom within 0.02 Å of its measured place."], "notes_on_the_results": {"notes": ["Relaxed Li₂Pd₃B: space group P4_332, 24 atoms in the primitive cell, 12.62 Å³ per atom, 7.55 g/cm³", "Neighbours: Li has 3 Li at 2.55 Å and 9 Pd (3 at 2.70 and 6 at 2.83 Å). Pd has 2 B at 2.12 Å (152° apart), 6 Li (2 at 2.70 and 4 at 2.83 Å) and 6 Pd (4 at 2.77 and 2 at 2.95 Å). B has 6 Pd at 2.12 Å.", "Formation energy: −0.524 eV per atom, from bcc Li (space group Im-3m), fcc Pd (space group Fm-3m, ferromagnetic in the lowest state that our search found in HSEsol, unlike the real metal) and α-rhombohedral B (space group R-3m).", "Magnetism: no moments. No lower state with moments came from a search in r²SCAN, or from a start with high spins in HSEsol.", "r²SCAN had relaxed the crystal to 12.94 Å³ per atom.", "Band gap (HSEsol): none, so it is a metal."]}, "run_times": {"this_calculation": ["r²SCAN single point, 7 runs (24 atoms): from 11 s (128 k-points, light settings) to 22 s (108 k-points, spin-polarised, light settings) on 4 vCPUs (AMD EPYC), summing to 1.8 min.", "r²SCAN single point, 6 runs: from 9 s (24 atoms, 500 k-points) to 45 s (48 atoms, 54 k-points, spin-polarised, light settings) on 16 vCPUs (AMD EPYC), summing to 2.3 min.", "r²SCAN relaxation (24 atoms, 128 k-points, 4 steps): 7 s on 16 vCPUs (AMD EPYC).", "HSEsol single point (24 atoms, 54 k-points): 2.6 min on 16 vCPUs (AMD EPYC).", "HSEsol single point, 2 runs (24 atoms, 54 k-points, spin-polarised): 76 s to 1.8 min each on 32 vCPUs (AMD EPYC).", "HSEsol relaxation (24 atoms, 54 k-points, 5 steps): 5.2 min on 16 vCPUs (AMD EPYC).", "Together these used 4.5 vCPU-hours."]}}